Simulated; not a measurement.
{"material": "amorphous SiO₂/largely crystalline HfO₂ with an oxide layer of 50% B and 50% Ra", "family": "dipole layers between amorphous silica and largely crystalline hafnia", "design": {"dopant": "Ra", "codopant": "B", "share": 50}, "added_cations_1e14_per_cm2": {"B": 3.63, "Ra": 3.63}, "method": "Learned potentials made this structure. NEP89 quenched the two films, and PET-MAD relaxed them, and then, with every mass set to 25 u, melted the middle of the stack at 5000 K, held it at 3200 K for 4.5 ps, cooled it to 1400 K in 9 ps and then to 100 K, and relaxed it. r²SCAN at 500 eV (PAW, Γ point, dipole correction) then relaxed it for up to 12 steps, towards 0.12 eV/Å. Atoms tagged 0 stayed where the potentials put them, and those tagged 2 moved as one body. The undoped stacks' and crystalline oxides' values were calculated beforehand in the DFT code, with the same PAW files. A threshold shift is the vacuum step of a blank, which is the same stack with a layer of HfO₂, less this stack's.", "check_against_measurements": "This method missed its check: for six elements, differences between mean shifts were 0.32 V off, where 0.25 was allowed and predicting no change gives 0.44. That supports a large change's direction, and not its size. The other quantities are unchecked. No measured shift was compared for B. No measured shift was compared for Ra.", "limits": "There is no silicon channel, gate metal or fixed charge, and the layer was put at the interface by hand. The potentials have no explicit long-range electrostatics. PET-MAD's energies favour large dipoles more than r²SCAN's do, so it probably exaggerates differences between layers. The slab's free faces can set its gap. The melt's height is fixed by an assumed volume for each oxide, which the added thickness mostly repeats.", "note": "This is one small glass. Its step scatters from glass to glass by 0.6 to 1.2 V, depending on the layer, so only the mean of many is a prediction. A state's shares are as the DFT code divides it among the atoms, and another division would give other shares.", "zero_of_the_shifts": "The blank only adds HfO₂ to HfO₂, which should shift nothing, yet its vacuum step lies 0.26 ± 0.05 V from that of the stack with no layer, for an unknown cause. So the zero of these shifts is unsure by about that much, and those from the blank were mostly more negative than the measured ones.", "threshold_shift_of_all_cells_V": {"mean": -0.933, "standard_error": 0.08, "cells": 128, "mean_from_the_stack_with_no_layer": -0.669}, "r2SCAN": {"vacuum_step_hafnia_less_silica_eV": -0.867, "slab_gap_eV": 4.179, "highest_filled_state_shares": {"O": 0.94, "Si": 0.01, "Hf": 0.01, "B": 0.03, "Ra": 0.01}, "lowest_empty_state_shares": {"O": 0.41, "Si": 0.0, "Hf": 0.58, "B": 0.0, "Ra": 0.01}, "threshold_shift_V": -0.955, "largest_force_left_eV_per_angstrom": 0.026, "dopants": {"B": {"effective_coordination_number": 3.16, "oxygen_bond_angstrom": 1.399, "share_of_its_oxygens_on_Si": 0.15, "share_of_its_oxygens_on_Hf": 0.85}, "Ra": {"effective_coordination_number": 5.45, "oxygen_bond_angstrom": 2.783, "share_of_its_oxygens_on_Si": 0.25, "share_of_its_oxygens_on_Hf": 0.75}}, "Si_O_Si_bridges": 45, "oxygens_on_one_Si": 6, "O_O_bonds": 0}, "structure_from_the_learned_potentials": {"cell_angstrom": [10.5, 10.5, 29.0], "elements": "O O Si O O O O O O Si Si Si Si O O Si O Si O O O Si Si O O Si O O Si O O O O Si O Si Si O O Si O O O O O O O O Si O O O Si O O O O Si Si Si Si O Si Si O O O O O Si O O Hf O O Hf O Hf Hf O O O Hf Hf O O Hf O Hf O Hf O O O Hf O Hf O O O O O Hf O O O O O O O O O O O O O O O O Hf O O Hf Hf O O O Hf O O Hf Hf O O O Hf O O Hf Hf O Hf Hf Hf O B Ra B B O O O O Ra O B O O Ra O O Ra", "tags": "110010010100100011101110111010101001111001101001011001010110000100111010212121212121211122222212111112212222111211112111111211222211222212212122111111111111111111", "positions_angstrom": [[0.304, 9.17, 12.405], [4.18, 8.497, 9.732], [0.344, 5.976, 6.054], [9.718, 9.804, 5.242], [5.231, 2.385, 10.534], [4.152, 6.838, 7.74], [7.251, 0.693, 5.126], [9.204, 4.56, 10.818], [0.529, 8.757, 7.361], [6.915, 9.92, 11.161], [0.458, 9.596, 8.733], [3.5, 6.407, 6.313], [3.827, 5.562, 11.25], [6.832, 5.11, 6.604], [0.654, 3.058, 7.785], [5.507, 4.121, 6.472], [6.943, 10.414, 9.62], [9.638, 8.867, 11.296], [8.044, 5.964, 8.942], [6.113, 8.684, 7.746], [1.513, 2.403, 10.29], [5.539, 3.623, 9.523], [8.477, 6.005, 10.503], [4.323, 5.068, 5.857], [7.734, 4.666, 17.855], [2.785, 8.139, 10.489], [5.428, 2.931, 13.108], [5.189, 3.599, 7.98], [0.52, 2.104, 9.112], [5.562, 2.706, 5.6], [7.178, 5.996, 11.505], [8.28, 10.356, 7.33], [6.118, 0.482, 12.113], [6.818, 10.139, 8.013], [4.544, 0.043, 5.21], [1.588, 8.42, 13.174], [4.042, 3.633, 13.622], [6.237, 8.467, 11.176], [9.73, 9.418, 9.774], [5.759, 1.071, 5.763], [3.595, 9.379, 7.361], [4.707, 6.551, 12.175], [7.164, 3.634, 9.491], [9.48, 6.137, 6.983], [9.651, 7.335, 14.565], [8.721, 3.647, 7.334], [3.735, 7.748, 5.351], [1.632, 8.879, 9.656], [0.486, 8.895, 5.726], [9.47, 2.186, 9.78], [9.366, 7.249, 11.078], [1.92, 6.02, 6.531], [4.563, 8.34, 8.165], [7.663, 2.541, 11.739], [1.916, 9.595, 5.282], [4.796, 4.913, 10.146], [0.292, 7.362, 5.157], [6.179, 7.162, 12.085], [6.079, 2.091, 11.896], [8.717, 0.44, 5.858], [3.476, 9.358, 5.732], [0.119, 4.393, 5.575], [10.071, 3.192, 6.569], [8.394, 3.175, 10.418], [9.642, 1.796, 5.857], [0.574, 0.648, 8.357], [2.67, 6.481, 10.571], [2.766, 8.61, 12.056], [2.967, 2.609, 14.18], [8.234, 5.179, 7.471], [8.359, 9.691, 11.866], [5.866, 0.78, 7.36], [6.615, 5.908, 22.347], [1.604, 7.182, 17.514], [4.867, 7.021, 22.056], [2.73, 8.518, 16.635], [6.614, 4.535, 23.819], [4.741, 4.408, 19.728], [1.368, 3.244, 23.447], [2.886, 8.412, 19.656], [3.117, 4.535, 23.818], [6.53, 8.452, 19.905], [8.367, 8.494, 23.443], [4.642, 9.444, 19.674], [1.369, 9.75, 21.86], [4.451, 9.448, 17.593], [8.412, 4.938, 19.713], [9.648, 3.243, 19.553], [3.115, 5.908, 22.344], [3.116, 9.785, 23.819], [10.116, 0.661, 22.343], [10.116, 4.538, 23.82], [3.117, 2.094, 23.874], [6.617, 7.344, 23.872], [1.458, 10.077, 19.553], [1.368, 4.499, 21.863], [7.952, 6.173, 14.399], [10.223, 5.778, 20.237], [5.101, 4.14, 17.684], [7.388, 6.976, 16.076], [8.183, 7.057, 19.069], [8.365, 4.499, 21.864], [8.367, 3.244, 23.446], [10.04, 0.318, 20.23], [10.117, 2.096, 23.871], [3.116, 7.344, 23.869], [4.867, 1.773, 22.056], [10.117, 7.347, 23.871], [4.484, 4.796, 14.735], [4.095, 6.69, 16.042], [6.702, 7.464, 13.566], [8.365, 9.749, 21.859], [3.294, 3.097, 19.75], [5.986, 1.659, 16.097], [6.285, 0.663, 20.126], [3.237, 0.379, 20.171], [8.366, 7.024, 22.055], [3.223, 5.813, 20.249], [6.544, 5.848, 20.246], [9.506, 1.487, 18.479], [0.186, 8.368, 19.697], [9.183, 2.291, 16.631], [1.323, 3.412, 19.906], [6.616, 0.658, 22.346], [3.322, 4.411, 12.308], [9.799, 5.242, 13.661], [10.116, 9.787, 23.812], [1.368, 8.494, 23.443], [4.866, 9.746, 21.862], [1.368, 1.776, 22.056], [8.74, 8.961, 19.824], [1.542, 6.751, 19.473], [4.867, 4.497, 21.861], [6.617, 2.094, 23.872], [6.617, 9.785, 23.818], [4.867, 8.492, 23.445], [1.465, 4.793, 18.581], [8.366, 1.775, 22.055], [3.116, 0.658, 22.347], [7.29, 2.966, 16.667], [1.366, 7.024, 22.054], [5.888, 5.766, 16.73], [10.116, 5.91, 22.347], [4.867, 3.243, 23.445], [1.076, 1.705, 18.763], [6.631, 1.89, 19.609], [6.904, 9.637, 16.212], [10.396, 6.49, 13.771], [3.479, 5.612, 15.355], [8.719, 10.036, 18.185], [1.752, 9.955, 17.551], [7.166, 4.525, 15.29], [6.343, 3.131, 20.09], [3.434, 2.01, 16.834], [2.22, 5.262, 15.34], [6.726, 7.117, 19.342], [5.762, 6.886, 18.311], [7.445, 1.888, 18.486], [0.029, 5.128, 16.555], [1.084, 6.842, 13.195], [2.107, 8.822, 14.673], [0.834, 3.113, 12.57]]}, "structure_after_r2SCAN": {"cell_angstrom": [10.5, 10.5, 29.0], "elements": "O O Si O O O O O O Si Si Si Si O O Si O Si O O O Si Si O O Si O O Si O O O O Si O Si Si O O Si O O O O O O O O Si O O O Si O O O O Si Si Si Si O Si Si O O O O O Si O O Hf O O Hf O Hf Hf O O O Hf Hf O O Hf O Hf O Hf O O O Hf O Hf O O O O O Hf O O O O O O O O O O O O O O O O Hf O O Hf Hf O O O Hf O O Hf Hf O O O Hf O O Hf Hf O Hf Hf Hf O B Ra B B O O O O Ra O B O O Ra O O Ra", "tags": "110010010100100011101110111010101001111001101001011001010110000100111010212121212121211122222212111112212222111211112111111211222211222212212122111111111111111111", "positions_angstrom": [[0.282, 9.089, 12.326], [4.171, 8.492, 9.719], [0.344, 5.976, 6.054], [9.718, 9.804, 5.242], [5.234, 2.248, 10.424], [4.152, 6.838, 7.74], [7.251, 0.693, 5.126], [9.182, 4.485, 10.779], [0.529, 8.757, 7.361], [6.897, 9.827, 11.111], [0.458, 9.596, 8.733], [3.5, 6.407, 6.313], [3.774, 5.473, 11.204], [6.832, 5.11, 6.604], [0.654, 3.058, 7.785], [5.507, 4.121, 6.472], [6.955, 10.398, 9.604], [9.609, 8.796, 11.245], [8.003, 5.934, 8.943], [6.113, 8.684, 7.746], [1.529, 2.39, 10.268], [5.538, 3.55, 9.513], [8.459, 5.925, 10.499], [4.323, 5.068, 5.857], [7.599, 4.38, 17.51], [2.772, 8.07, 10.432], [5.39, 2.856, 12.957], [5.189, 3.599, 7.98], [0.53, 2.1, 9.108], [5.562, 2.706, 5.6], [7.205, 5.926, 11.592], [8.28, 10.356, 7.33], [6.056, 0.357, 12.047], [6.818, 10.139, 8.013], [4.544, 0.043, 5.21], [1.533, 8.265, 13.054], [3.986, 3.483, 13.502], [6.278, 8.345, 11.029], [9.712, 9.388, 9.74], [5.759, 1.071, 5.763], [3.595, 9.379, 7.361], [4.662, 6.492, 12.095], [7.158, 3.59, 9.477], [9.48, 6.137, 6.983], [9.531, 7.206, 14.249], [8.721, 3.647, 7.334], [3.735, 7.748, 5.351], [1.624, 8.844, 9.622], [0.486, 8.895, 5.726], [9.468, 2.134, 9.733], [9.346, 7.187, 11.005], [1.92, 6.02, 6.531], [4.563, 8.34, 8.165], [7.647, 2.397, 11.669], [1.916, 9.595, 5.282], [4.809, 4.829, 10.157], [0.292, 7.362, 5.157], [6.123, 7.115, 12.03], [6.054, 1.966, 11.808], [8.717, 0.44, 5.858], [3.476, 9.358, 5.732], [0.119, 4.393, 5.575], [10.071, 3.192, 6.569], [8.385, 3.097, 10.388], [9.642, 1.796, 5.857], [0.574, 0.648, 8.357], [2.672, 6.413, 10.458], [2.746, 8.515, 11.993], [2.978, 2.4, 14.046], [8.234, 5.179, 7.471], [8.332, 9.611, 11.834], [5.866, 0.78, 7.36], [6.481, 5.587, 21.998], [1.377, 6.912, 17.221], [4.732, 6.701, 21.707], [2.62, 8.228, 16.473], [6.48, 4.214, 23.47], [4.604, 4.108, 19.37], [1.234, 2.924, 23.098], [2.759, 8.088, 19.221], [2.983, 4.215, 23.469], [6.402, 8.144, 19.599], [8.232, 8.174, 23.094], [4.513, 9.103, 19.325], [1.235, 9.429, 21.511], [4.338, 9.255, 17.291], [8.257, 4.602, 19.367], [9.52, 2.936, 19.178], [2.981, 5.587, 21.996], [2.982, 9.464, 23.47], [9.982, 0.341, 21.994], [9.982, 4.217, 23.471], [2.982, 1.774, 23.525], [6.482, 7.024, 23.523], [1.304, 9.788, 19.227], [1.234, 4.178, 21.514], [7.864, 5.983, 14.097], [10.08, 5.451, 19.897], [5.028, 3.824, 17.363], [7.344, 6.65, 15.832], [8.05, 6.748, 18.759], [8.23, 4.179, 21.515], [8.232, 2.923, 23.098], [9.886, 0.025, 19.883], [9.982, 1.775, 23.522], [2.981, 7.023, 23.521], [4.732, 1.452, 21.708], [9.982, 7.026, 23.522], [4.408, 4.646, 14.617], [3.919, 6.483, 15.893], [6.591, 7.47, 13.509], [8.23, 9.428, 21.51], [3.168, 2.801, 19.39], [5.947, 1.372, 15.707], [6.205, 0.393, 19.794], [3.108, 0.044, 19.835], [8.232, 6.703, 21.706], [3.094, 5.508, 19.905], [6.405, 5.546, 19.911], [9.399, 1.172, 18.082], [0.039, 8.066, 19.384], [9.1, 1.984, 16.246], [1.175, 3.115, 19.549], [6.482, 0.338, 21.998], [3.255, 4.317, 12.231], [9.762, 5.078, 13.466], [9.981, 9.467, 23.464], [1.233, 8.174, 23.094], [4.732, 9.425, 21.513], [1.234, 1.455, 21.707], [8.596, 8.668, 19.459], [1.383, 6.432, 19.142], [4.733, 4.176, 21.512], [6.483, 1.774, 23.524], [6.483, 9.465, 23.469], [4.732, 8.171, 23.096], [1.326, 4.492, 18.244], [8.232, 1.454, 21.706], [2.982, 0.338, 21.998], [7.21, 2.678, 16.283], [1.232, 6.704, 21.706], [5.787, 5.463, 16.409], [9.981, 5.589, 21.998], [4.733, 2.922, 23.096], [0.954, 1.403, 18.44], [6.555, 1.614, 19.262], [6.796, 9.341, 15.806], [10.321, 6.344, 13.526], [3.316, 5.432, 15.169], [8.603, 9.733, 17.822], [1.568, 9.692, 17.259], [7.129, 4.266, 14.923], [6.262, 2.856, 19.748], [3.385, 1.587, 16.668], [2.071, 5.081, 15.03], [6.596, 6.813, 19.019], [5.621, 6.593, 17.998], [7.349, 1.605, 18.127], [-0.225, 4.976, 16.292], [1.016, 6.704, 12.964], [2.038, 8.624, 14.544], [0.8, 2.94, 12.616]]}, "run_times": ["melt and quench of 2 cells with the learned potential PET-MAD, 64 runs (162 atoms): 3,363 to 5,382 s each on 4 vCPUs (AMD EPYC).", "r²SCAN relaxation, 128 runs (162 atoms): 277 to 1,927 s each on 16 vCPUs (AMD EPYC, Intel Xeon).", "HSE06 single point, 4 runs (162 atoms): 402 to 919 s each on 16 vCPUs (AMD EPYC, Intel Xeon)."]}